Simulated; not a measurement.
{"formula": "Bi4V2O11", "space_group": "P1", "property": "relaxed structure and formation energy", "method": {"name": "r²SCAN+rVV10", "program": "dft", "known_error": "On layered crystals in our tests, it missed measured formation enthalpies by 0.08 eV per atom and volumes by 1.9% on average. Its competing phases and elements may have used any of our builds. Put on one zero, their energies agreed within 0.13 meV per atom in nine of ten, but about one magnetic run in fifty ended in another state."}, "notes": ["A learned potential took the relaxation's first steps, and DFT finished it. No distortion of lower symmetry was looked for, except any that an order of spins or orbitals brings, so the crystal may be unstable against one.", "The values with spin–orbit coupling rest on a further run, with no atom moved. All the others leave it out. In our tests on four compounds of Pb, formation energies lay 0.12 eV per atom below measured enthalpies on average without the coupling, and 0.03 below with it.", "The hull is built from a list of measured and predicted phases of these elements, in the same method. Most of those were relaxed by a learned potential and then loosely by DFT, which in a few left the potential's cell as it was.", "In our tests the cohesive energies of 22 transition metals missed by 0.4 eV per atom on average, and a compound carries its elements' errors in proportion.", "Without spin–orbit coupling, which lowers free atoms of Tl, Pb, Bi and Po, the cohesive energy is too high.", "A label such as Bi1 counts that element's sites, in the structure's order.", "The formation energy is relative to rhombohedral Bi, bcc V and O₂ molecules.", "Without spin–orbit coupling, a wide gap in r²SCAN+rVV10 of an oxide of Bi is typically within about 10% of the measured edge of absorption.", "With spin–orbit coupling a gap in r²SCAN+rVV10 is usually too narrow, so it needn't be nearer the real one than the gap without."], "caution": "Some of these results are doubtful; see the notes after them.", "structure": {"cell": {"a": 5.659, "b": 6.787, "c": 8.321, "alpha": 76.63, "beta": 75.5, "gamma": 70.26}, "sites": [["Bi", "1a", 0, 0, 0], ["Bi", "1a", 0.0741, 0.427, 0.6459], ["Bi", "1a", 0.5796, 0.6027, 0.3316], ["Bi", "1a", 0.9051, 1.0035, 0.5284], ["V", "1a", 0.4448, 0.145, 0.2817], ["V", "1a", 0.5812, 0.8212, 0.8935], ["O", "1a", 0.2194, 0.7032, 0.5038], ["O", "1a", 0.1744, 0.0972, 0.2695], ["O", "1a", 0.3436, 0.7154, 1.0073], ["O", "1a", 0.4022, 0.2945, 0.4386], ["O", "1a", 0.4412, 0.0792, 0.8541], ["O", "1a", 0.5897, 0.2585, 0.1034], ["O", "1a", 0.7405, 0.7337, 0.7027], ["O", "1a", 0.6668, 0.9008, 0.3368], ["O", "1a", 0.8039, 0.7672, 0.0218], ["O", "1a", 0.8366, 0.4193, 0.4925], ["O", "1a", 1.0222, 0.0617, 0.7351]], "relaxed_in": "r²SCAN+rVV10", "before_relaxation": {"source": "a calculated one from the Alexandria database", "space_group": "P1", "cell": {"a": 5.734, "b": 6.784, "c": 8.582, "alpha": 82.29, "beta": 78.9, "gamma": 70.55}, "sites": [["Bi", "1a", 0, 0, 0], ["Bi", "1a", 0.0463, 0.4061, 0.6514], ["Bi", "1a", 0.5839, 0.5865, 0.3232], ["Bi", "1a", 0.9531, 0.9626, 0.5212], ["V", "1a", 0.4638, 0.1065, 0.3154], ["V", "1a", 0.5601, 0.8519, 0.8718], ["O", "1a", 0.2441, 0.6436, 0.5024], ["O", "1a", 0.2497, 0.0131, 0.258], ["O", "1a", 0.3349, 0.7259, 0.9482], ["O", "1a", 0.3609, 0.177, 0.5103], ["O", "1a", 0.3863, 0.1089, 0.8757], ["O", "1a", 0.5563, 0.306, 0.1987], ["O", "1a", 0.7282, 0.7699, 0.6806], ["O", "1a", 0.7358, 0.8865, 0.3284], ["O", "1a", 0.7787, 0.7832, 0.0047], ["O", "1a", 0.8368, 0.3846, 0.475], ["O", "1a", 0.9502, 0.0921, 0.7561]]}}, "values": {"formation_energy_eV_per_atom": -1.834, "energy_above_hull_meV_per_atom": 100, "cohesive_energy_eV_per_atom": 4.86, "band_gap_eV": 3.1, "gap_is_direct": false, "least_direct_gap_eV": 3.13, "density_g_per_cm3": 6.43, "volume_Å3_per_atom": 16.91, "magnetic_order": "none", "formation_energy_with_spin_orbit_eV_per_atom": -1.726, "band_gap_with_spin_orbit_eV": 2.85, "least_direct_gap_with_spin_orbit_eV": 2.91, "dimensions_of_bonding": 3, "is_polar": true, "nearest_neighbours_Å": {"V–O": 1.65, "Bi–O": 2.09}, "neighbours": {"Bi1": "7 O at 2.13 to 3.03 Å [1 more O at 3.50 Å]", "Bi2": "5 O at 2.09 to 2.51 Å", "Bi3": "5 O at 2.11 to 2.74 Å [1 more O at 3.13 Å]", "Bi4": "7 O (6 at 2.15 to 2.67 and 1 at 3.02 Å) [1 more O at 3.27 Å]", "V1 and V2": "4 O at 1.65 to 1.76 Å [VO₄ tetrahedron, angles 105 to 117°]", "O1": "3 Bi (1 at 2.17, 1 at 2.22 and 1 at 2.26 Å)", "O2 and O9": "1 V at 1.70 to 1.74 Å and 2 Bi (1 at 2.17 to 2.40 and 1 at 2.74 to 2.94 Å)", "O3 and O6": "1 V at 1.66 to 1.71 Å and 1 Bi at 2.23 to 2.48 Å (V–O–Bi 101 to 109°)", "O4": "1 V at 1.76 Å and 3 Bi (1 at 2.28, 1 at 2.51 and 1 at 3.02 Å)", "O5": "1 V at 1.65 Å and 1 Bi at 2.66 Å (V–O–Bi 87°)", "O7": "1 V at 1.74 Å and 2 Bi at 2.34 and 2.36 Å", "O8": "1 V at 1.75 Å and 3 Bi (1 at 2.25, 1 at 2.66 and 1 at 3.03 Å)", "O10": "3 Bi (1 at 2.09, 1 at 2.11 and 1 at 2.67 Å, the nearest two 145° apart)", "O11": "3 Bi (1 at 2.13, 1 at 2.15 and 1 at 2.51 Å, the nearest two 146° apart)"}, "shortest_distances_of_other_pairs_Å": {"Bi–V": 3.07, "Bi–Bi": 3.65}, "lowest_mixture_of_other_formulas": [{"formula": "BiVO4", "space_group": "I4_1/a", "share_of_atoms": 0.642, "formation_energy_eV_per_atom": -2.173, "structure_is_from": "the Materials Project"}, {"formula": "Bi24V2O41", "space_group": "P222", "share_of_atoms": 0.358, "formation_energy_eV_per_atom": -1.505, "structure_is_from": "the Materials Project"}], "energy_above_that_mixture_meV_per_atom": 100}, "notes_on_the_results": {"notes": ["The crystal's relaxation moved far from the starting structure.", "Through its 5 to 7 O, each Bi shares edges with 2 to 4 Bi and 0 to 2 V, and corners with 2 to 4 Bi and 2 to 3 V. Through its 4 O, V1 shares edges with 2 Bi, and corners with 5 Bi. Through its 4 O, V2 shares an edge with 1 Bi, and corners with 4 Bi.", "The crystal's strongest bonds, judged by their lengths, formed layers before its relaxation, and now form a three-dimensional network. A bond that joins them, Bi–O, has shortened from 3.07 to 2.48 Å.", "By learned potentials' estimate, a mixture with Bi₃VO₇ (from OQMD, space group P-1), which is large and not calculated here, lies about 7 meV per atom below the lowest calculated mixture of competing phases. That is too little for an estimate to count, so the energy above the hull may be too low. The estimate rests on a structure that a learned potential relaxed, and DFT didn't.", "Another structure of this formula, one from the Materials Project in space group P2_1/c, lies 100 meV per atom below the crystal. That structure has a formation energy of −1.934 eV per atom and 14.1 Å³ per atom, and is listed with 34 atoms in its primitive cell. On its own mesh of k-points, that structure's gap is 2.6 eV in r²SCAN+rVV10.", "No moments survive from a start with parallel spins.", "The band gap is indirect, from Γ to a point near k = (−0.01, 0.31, 0.4). The least direct gap lies at Γ. Here k is in the reciprocal axes of the conventional cell."]}, "run_times": {"relaxation_and_ground_state": ["The learned potential PET-OMat, first guess at the structure, which DFT may not use (17 atoms): 14 s on 4 vCPUs (AMD EPYC).", "r²SCAN+rVV10 single point, 2 runs (17 atoms): 9 s (32 k-points, spin-polarised) and 11 s (140 k-points) on 16 vCPUs (AMD EPYC).", "r²SCAN+rVV10 single point (17 atoms, 24 k-points): 27 s on 4 vCPUs (Intel Xeon).", "r²SCAN+rVV10 relaxation, 2 runs (17 atoms, 32 k-points): 11 s (2 steps) and 20 s (14 steps) on 16 vCPUs.", "r²SCAN+rVV10 single point with band energies, 3 runs (17 atoms, 32 k-points): from 8 s (bands at 45 k-points) to 48 s (bands at 129 k-points) on 16 vCPUs, summing to 64 s.", "r²SCAN+rVV10+SOC single point with band energies, 2 runs (17 atoms, 24 k-points): 17 s (bands at 12 k-points) and 25 s (with a search for the band edges over many further k-points) on 16 vCPUs (AMD EPYC).", "Together these used 45 vCPU-minutes."]}}